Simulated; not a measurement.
{"formula": "K2O2", "space_group": "Cmce", "property": "relaxed structure and ground state", "method": {"name": "RPBE", "program": "dft", "in_general": "The crystal is relaxed with density functional theory in a plane-wave PAW code, using RPBE, a GGA functional, with spin. DFT starts from a learned potential's guess (PET-MAD or PET-OMat) where that lies near the starting structure, and from the starting structure too where the guess goes far. A few collinear magnetic orders are tried wherever a moment survives, and the relaxation keeps the starting symmetry unless such an order lowers it. All this is at 0 K, for perfectly ordered crystals, without zero-point energy, spin–orbit coupling, a Hubbard U or long-range dispersion forces."}, "notes": ["Its formula, as written here, counts as 2 formula units."], "structure": {"cell": {"a": 6.988, "b": 7.258, "c": 6.706}, "sites": [["K", "8e", 0.25, 0.1575, 0.25], ["O", "8f", 0, 0.0848, 0.5688]], "relaxed_in": "RPBE", "starting_structure": "a measured one from the Crystallography Open Database", "before_relaxation": {"space_group": "Cmce", "cell": {"a": 6.736, "b": 7.001, "c": 6.479}, "sites": [["K", "8e", 0.25, 0.16, 0.25], ["O", "8f", 0, 0.088, 0.566]]}}, "values": {"volume_Å3_per_atom": 21.26, "density_g_per_cm3": 2.15, "formation_energy_eV_per_atom": -0.918, "band_gap_eV": 2.32, "least_direct_gap_eV": 2.39, "magnetic_order": "none"}, "measured": ["Measured at an unlisted temperature: a = 6.736 Å, b = 7.001 Å and c = 6.479 Å (Wyckoff, Crystal Structures, volume 1, 1963; COD 9008989). The relaxed volume is 11.3% larger. In the measured cell, the relaxed fractional coordinates put every atom within 0.03 Å of its measured place."], "notes_on_the_results": {"notes": ["Relaxed K₂O₂ (its formula unit is taken as KO): space group Cmce, 8 atoms in the primitive cell, 21.26 Å³ per atom, 2.15 g/cm³", "Neighbours: K has 6 O (2 at 2.76, 2 at 2.81 and 2 at 2.83 Å). O has 1 O at 1.54 Å and 6 K (2 at 2.76, 2 at 2.81 and 2 at 2.83 Å). The shortest K–K distance is 3.49 Å.", "Formation energy: −0.918 eV per atom, from bcc K (space group Im-3m) and O₂ molecules.", "Magnetism: no moments survive from a start with parallel spins.", "Band gap (RPBE): 2.32 eV, indirect, from the zone-boundary point k = (0, 1, 0) to a point near k = (0, 0.3, 0). The least direct gap is 2.39 eV, at a point near k = (0, 0.32, 0). Here k is in the reciprocal axes of the conventional cell."]}, "run_times": {"this_calculation": ["RPBE single point, 2 runs (8 atoms): 4 s (72 k-points, spin-polarised) and 6 s (216 k-points) on 4 vCPUs (AMD EPYC).", "RPBE relaxation (8 atoms, 72 k-points, 6 steps): 5 s on 4 vCPUs (AMD EPYC).", "RPBE single point with band energies, 3 runs (8 atoms, 72 k-points): from 4 s (bands at 13 k-points) to 10 s (bands at 80 k-points) on 4 vCPUs (AMD EPYC), summing to 20 s.", "Together these used 2.3 vCPU-minutes."]}}